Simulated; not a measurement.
{"formula": "Si", "space_group": "Fd-3m", "property": "point defect", "of": {"defect": "interstitial Cl"}, "method": {"name": "r²SCAN supercell at one k-point, searched from several starting structures in PBEsol, corrected for its size, and set against HSE06's band edges, with the energies of the states that are stable or nearly so from a larger supercell of 128 atoms", "program": "VASP 6.6.1, with our DFT code for the band edges and the permittivity, and pydefect 0.10.1 for the correction", "known_error": "This sort of defect wasn't checked systematically, but donors' levels deeper than 0.1 eV were 0.4 eV from measured ones on average, and anion vacancies' 0.6 eV; formation energies were 0.5 eV off for Schottky and Frenkel pairs, nearly all in halides, and a like calculation of neutral oxygen vacancies was 0.8 eV off; those tests had no larger supercell."}, "notes": ["Charges from +1 to −1 were calculated, in a supercell of 54 atoms whose images lie 11.5 Å apart. There, at one mean-value k-point, away from Γ, VASP relaxed nine defect structures with PBEsol, and then, with r²SCAN, the best at each charge that the defect held. A relaxation stops, often at its first step in the second functional, once it is predicted to gain under 4 meV more in the first or 8 meV in the second, and that gain is counted. One that runs out of steps may have up to 50 meV left. The size correction (after Kumagai and Oba) uses a static permittivity of 11.7.", "Cl₂ is taken as no richer than at 1000 K and 1 bar, and all else is at 0 K.", "Only its likeliest places were calculated, so a lower one may have been missed. Only the nearest neighbours are listed, so longer bonds may be left out."], "caution": "Some of these results are doubtful; see the notes after them.", "values": {"host_band_gap_eV": 1.15, "stable_charges": [1, 0], "transition_levels": [{"charges": "+1/0", "above_valence_band_eV": 1.12, "below_conduction_band_eV": 0.03, "kind": "shallow donor"}], "formation_energy_with_fermi_level_at_valence_band_top_eV": {"+1": 3.12, "0": 4.24}, "formation_energy_with_fermi_level_in_mid_gap_eV": 3.7, "growth_for_these_energies": {"favours_the_defect": "most", "chemical_potentials_from_elements_at_0_K_eV": {"Cl": -1.81}, "in_equilibrium_with": ["solid SiCl₄ from the Materials Project"]}}, "structure": {"origin_choice": 2, "cell": {"a": 5.444}, "sites": [["Si", "8a", 0.125, 0.125, 0.125]], "relaxed_in": "r²SCAN", "starting_structure": "a measured one from the Crystallography Open Database"}, "ground_state": {"method": "r²SCAN", "program": "our DFT code", "energy_above_hull_meV_per_atom": 0, "magnetic_order": "none"}, "notes_on_the_results": {"notes": ["Aligned by the mean electrostatic potential, HSE06's valence-band top lies 0.27 eV below r²SCAN's, and its conduction-band bottom 0.09 eV above r²SCAN's, whose gap is 0.79 eV with the supercell's settings. Unless it is said below, a deep level stays put while those edges move, so its depth changes by that edge's shift.", "With r²SCAN, VASP also relaxed the states that are stable or nearly so in a larger supercell, of 128 atoms whose images lie 15.4 Å apart, and corrected them likewise. That changed their energies by +0.11 eV at +1. The results include those changes, while the structures and any other state's energy are the first cell's. Counting from the valence-band top, the first cell alone gave (+1/0) shallow, about 0.028 eV from the conduction-band bottom by a hydrogen-like model. A still larger cell might move the formation energy by up to as much again, either way.", "The level (+1/0) is shallow: no deeper state of its electron was found by a search that began in PBEsol, and a hydrogen-like model with a calculated band mass of 0.28 free-electron masses binds it by roughly 0.028 eV.", "At a charge of +1, it has 2 Si at 2.11 to 2.19 Å, and 2 Si atoms have moved 0.7 to 0.8 Å away from it.", "From its element at 0 K, whatever else that would form, it costs 1.81 eV less.", "With the Fermi level at the valence-band top, the formation energy is 6.32 eV at a charge of −1. By these runs that charge is never stable, and in a larger cell the defect may not keep it.", "The functionals r²SCAN, HSE06 and DD-RSH-CAM agree that this defect can turn positive (a donor level), and that it is stable at a charge of +1 and 0. A level counts here however deep it is, and needn't dope the crystal. The one level that can be compared is (+1/0): r²SCAN, HSE06 and DD-RSH-CAM make it shallow by the same hydrogen-like model, and differ by 1% of the gap. These results aren't independent: each hybrid starts from r²SCAN's structures and spins and tries no other charge, and r²SCAN takes HSE06's band edges.", "Across a series of dopants between the atoms in this crystal, r²SCAN, HSE06 and DD-RSH-CAM mostly agree on the trend of the levels that all three give as values. Among 7 dopants, 17 pairs of those levels have the same charges and lie at least 5% of the gap apart in some functional, and all three put 15 of these pairs in the same order. That leaves out any level that one of them doesn't settle, on which they may agree less. On whether a dopant can turn positive, negative, both or neither anywhere in the gap, they agree for 14 of the 14 whose stable charges all three give.", "The remaining notes are on the crystal's structure and ground state.", "At its size, the gap in r²SCAN is typically 20 to 40% too narrow, by our tests, and can be under half the real one."]}, "run_times": {"this_property": ["Our DFT code, r²SCAN single point (2 atoms, 6×6×6 k-mesh): 5 s on 4 vCPUs (Intel Xeon).", "Our DFT code, HSE06 single point with band energies (2 atoms, 7×7×7 k-mesh, bands at 3 k-points): 4 s on 16 vCPUs (Intel Xeon).", "Our DFT code, r²SCAN single point with band energies (2 atoms, 432 k-points, bands at 4 k-points): 5 s on 4 vCPUs (Intel Xeon).", "Our DFT code, r²SCAN DFPT Γ-point phonons, permittivity and Born charges with their ground state (2 atoms, 7×7×7 k-mesh, 12×12×12 k-mesh for the density and further k-points of its own for the field's response): 14 s on 4 vCPUs (Intel Xeon).", "pydefect, finite-size charge corrections, 10 runs: 1 to 3 s each on 4 vCPUs (AMD EPYC), summing to 28 s.", "Its runs, timed or not, include those on the perfect crystal, and any on an element, but not those behind its hull of competing phases."]}}